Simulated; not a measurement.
{"material": "amorphous SiO₂/largely crystalline HfO₂ with an oxide layer of 75% Nb and 25% Y", "family": "dipole layers between amorphous silica and largely crystalline hafnia", "design": {"dopant": "Y", "codopant": "Nb", "share": 75}, "added_cations_1e14_per_cm2": {"Nb": 5.44, "Y": 1.81}, "method": "Learned potentials made this structure. NEP89 quenched the two films, and PET-MAD relaxed them, and then, with every mass set to 25 u, melted the middle of the stack at 5000 K, held it at 3200 K for 4.5 ps, cooled it to 1400 K in 9 ps and then to 100 K, and relaxed it. r²SCAN at 500 eV (PAW, Γ point, dipole correction) then relaxed it for up to 12 steps, towards 0.12 eV/Å. Atoms tagged 0 stayed where the potentials put them, and those tagged 2 moved as one body. The undoped stacks' and crystalline oxides' values were calculated beforehand in the DFT code, with the same PAW files. A threshold shift is the vacuum step of a blank, which is the same stack with a layer of HfO₂, less this stack's.", "check_against_measurements": "This method missed its check: for six elements, differences between mean shifts were 0.32 V off, where 0.25 was allowed and predicting no change gives 0.44. That supports a large change's direction, and not its size. The other quantities are unchecked. No measured shift was compared for Nb. Measured with Y alone, in other stacks: −0.14 V for 0.1 nm of its oxide, and −0.22 V for 0.7 nm (Zheng et al., IEEE Transactions on Electron Devices, 2022).", "limits": "There is no silicon channel, gate metal or fixed charge, and the layer was put at the interface by hand. The potentials have no explicit long-range electrostatics. PET-MAD's energies favour large dipoles more than r²SCAN's do, so it probably exaggerates differences between layers. The slab's free faces can set its gap. The melt's height is fixed by an assumed volume for each oxide, which the added thickness mostly repeats.", "note": "This is one small glass. Its step scatters from glass to glass by 0.6 to 1.2 V, depending on the layer, so only the mean of many is a prediction. A state's shares are as the DFT code divides it among the atoms, and another division would give other shares.", "zero_of_the_shifts": "The blank only adds HfO₂ to HfO₂, which should shift nothing, yet its vacuum step lies 0.26 ± 0.05 V from that of the stack with no layer, for an unknown cause. So the zero of these shifts is unsure by about that much, and those from the blank were mostly more negative than the measured ones. This layer's mean shift is negative from the blank and positive from the stack with no layer, so the calculation doesn't show which way it moves a threshold.", "threshold_shift_of_all_cells_V": {"mean": -0.268, "standard_error": 0.062, "cells": 126, "mean_from_the_stack_with_no_layer": 0.007}, "r2SCAN": {"vacuum_step_hafnia_less_silica_eV": -0.626, "slab_gap_eV": 3.003, "highest_filled_state_shares": {"Si": 0.0, "O": 0.95, "Hf": 0.04, "Nb": 0.0, "Y": 0.0}, "lowest_empty_state_shares": {"Si": 0.01, "O": 0.32, "Hf": 0.03, "Nb": 0.64, "Y": 0.0}, "threshold_shift_V": -0.766, "largest_force_left_eV_per_angstrom": 0.119, "dopants": {"Nb": {"effective_coordination_number": 4.77, "oxygen_bond_angstrom": 1.917, "share_of_its_oxygens_on_Si": 0.16, "share_of_its_oxygens_on_Hf": 0.64}, "Y": {"effective_coordination_number": 4.98, "oxygen_bond_angstrom": 2.24, "share_of_its_oxygens_on_Si": 0.5, "share_of_its_oxygens_on_Hf": 0.42}}, "Si_O_Si_bridges": 44, "oxygens_on_one_Si": 9, "O_O_bonds": 0}, "structure_from_the_learned_potentials": {"cell_angstrom": [10.5, 10.5, 30.0], "elements": "Si O O O O O O O O O Si Si O Si O O O O O Si O O Si Si Si O O Si O O O O O Si Si Si Si O O O Si O Si O O Si O Si O O O O O O O Si Si O O Si O Si Si O O Si O O O O O Si Hf Hf O Hf Hf O O O Hf O Hf O O O O O O O O O O O Hf Hf O O O O O O O O O O O Hf O O O Hf O Hf Hf O Hf O O Hf O Hf Hf O O Hf O O Hf O O Hf Hf O Hf O O O Hf O Hf O O Hf O O Nb O O O O O O Nb O O Nb O O O Nb O Nb Nb O O O O Y Y", "tags": "01001000000011111010000110011010001111010101011010101011001001100001111011121212221222222221112211222112122112121211121212221112211121211112122111111111111111111111111111", "positions_angstrom": [[1.001, 0.464, 6.447], [0.504, 9.321, 10.39], [0.733, 9.462, 5.821], [10.414, 1.648, 6.106], [5.405, 7.97, 12.282], [9.079, 9.995, 8.784], [3.467, 5.588, 7.66], [7.79, 6.24, 5.459], [2.524, 7.428, 5.834], [0.857, 7.606, 7.772], [3.625, 1.691, 6.911], [9.263, 5.832, 6.042], [7.498, 1.395, 12.823], [5.686, 8.621, 10.871], [6.641, 3.452, 12.012], [6.51, 4.121, 16.706], [10.17, 8.861, 12.946], [1.061, 4.887, 8.009], [1.394, 0.332, 12.326], [0.24, 6.236, 8.402], [2.949, 3.075, 7.398], [9.174, 3.035, 8.139], [0.988, 7.881, 6.17], [9.01, 5.451, 10.825], [2.698, 4.187, 11.455], [4.939, 6.402, 5.511], [7.831, 2.153, 6.081], [0.706, 1.688, 11.686], [10.328, 6.059, 10.004], [4.55, 7.909, 7.591], [4.985, 1.827, 10.478], [6.599, 3.22, 8.139], [0.977, 0.293, 8.053], [2.572, 4.368, 8.272], [8.233, 2.657, 11.903], [0.048, 10.482, 9.338], [2.197, 6.891, 13.148], [7.221, 9.136, 10.644], [10.41, 6.859, 5.449], [8.198, 6.503, 11.679], [3.802, 6.824, 6.626], [8.046, 2.269, 10.308], [9.294, 2.764, 6.515], [7.897, 4.88, 9.714], [5.089, 1.95, 6.243], [9.413, 9.139, 14.364], [2.759, 4.257, 9.848], [7.906, 3.385, 9.116], [2.31, 5.576, 12.17], [3.947, 0.714, 8.144], [5.727, 1.512, 15.736], [9.305, 6.053, 7.666], [0.22, 1.373, 10.183], [6.349, 5.993, 7.621], [4.266, 3.978, 11.855], [5.2, 2.6, 11.923], [7.565, 9.588, 9.115], [6.233, 4.165, 5.684], [2.069, 8.213, 12.2], [6.339, 5.727, 6.014], [6.504, 0.295, 8.889], [4.992, 0.573, 9.423], [0.886, 9.285, 11.974], [2.498, 0.951, 5.999], [7.126, 8.416, 8.096], [6.422, 2.822, 6.552], [9.533, 4.225, 5.79], [9.164, 4.083, 11.744], [5.598, 7.222, 9.927], [4.751, 1.762, 13.192], [4.636, 9.72, 10.298], [5.906, 7.376, 8.326], [1.702, 2.962, 20.395], [8.802, 3.077, 20.494], [10.192, 2.709, 16.715], [8.752, 7.135, 24.122], [5.394, 7.981, 20.338], [1.748, 8.39, 22.538], [4.107, 9.301, 19.46], [1.752, 0.415, 22.732], [3.501, 9.802, 23.021], [5.251, 8.39, 22.54], [1.72, 3.034, 17.106], [0.004, 5.986, 24.545], [3.501, 3.179, 24.493], [8.751, 5.663, 22.736], [0.001, 8.425, 24.494], [5.25, 3.139, 22.536], [6.997, 3.178, 24.492], [7.0, 8.428, 24.497], [3.502, 0.739, 24.546], [3.103, 6.968, 17.863], [3.572, 9.691, 16.394], [8.914, 10.111, 18.817], [3.501, 4.55, 23.021], [0.001, 9.8, 23.024], [5.035, 3.833, 18.893], [3.8, 6.867, 20.642], [0.002, 3.177, 24.49], [7.0, 0.738, 24.551], [1.752, 3.14, 22.536], [6.994, 9.679, 20.865], [10.331, 1.719, 20.47], [3.502, 5.988, 24.548], [10.494, 4.222, 20.902], [8.75, 8.39, 22.54], [5.253, 0.414, 22.732], [10.267, 1.926, 14.734], [9.841, 1.914, 12.577], [5.25, 5.664, 22.733], [6.594, 8.887, 18.584], [7.001, 9.8, 23.026], [3.274, 1.662, 20.696], [1.753, 7.135, 24.12], [4.965, 2.577, 20.522], [8.597, 7.265, 18.57], [6.952, 0.389, 18.979], [8.75, 0.414, 22.737], [5.59, 6.386, 18.886], [5.252, 1.885, 24.12], [1.486, 1.694, 18.595], [8.751, 1.886, 24.121], [5.251, 7.135, 24.122], [7.0, 5.989, 24.546], [7.498, 10.141, 16.4], [5.285, 7.72, 14.33], [8.229, 2.263, 15.184], [0.002, 0.738, 24.547], [1.752, 1.887, 24.119], [7.255, 7.05, 20.768], [10.392, 9.413, 20.836], [8.592, 8.533, 20.329], [7.0, 4.551, 23.021], [7.062, 1.803, 20.451], [0.002, 4.551, 23.02], [8.619, 4.106, 18.681], [7.172, 4.422, 20.862], [10.471, 3.986, 14.184], [0.273, 0.131, 19.29], [1.754, 5.665, 22.729], [3.716, 5.518, 19.244], [3.497, 8.429, 24.491], [8.75, 3.14, 22.537], [7.378, 5.687, 19.287], [10.079, 10.491, 14.942], [7.868, 9.449, 13.937], [7.737, 8.407, 16.956], [1.343, 4.947, 16.338], [7.422, 1.983, 17.763], [1.698, 1.912, 15.257], [1.345, 9.307, 18.256], [3.516, 4.2, 20.91], [5.148, 1.283, 18.702], [3.101, 8.818, 17.948], [6.364, 7.615, 16.12], [1.755, 2.917, 11.837], [5.451, 2.645, 17.31], [6.079, 6.054, 13.898], [9.274, 8.036, 15.589], [5.394, 9.912, 14.25], [0.041, 5.454, 15.195], [0.839, 6.722, 14.015], [8.332, 3.44, 16.752], [6.892, 0.535, 14.422], [3.417, 7.121, 14.164], [2.131, 4.193, 18.777], [3.684, 2.728, 16.623], [8.887, 5.199, 16.135], [6.218, 5.733, 11.882], [3.706, 0.956, 14.981]]}, "structure_after_r2SCAN": {"cell_angstrom": [10.5, 10.5, 30.0], "elements": "Si O O O O O O O O O Si Si O Si O O O O O Si O O Si Si Si O O Si O O O O O Si Si Si Si O O O Si O Si O O Si O Si O O O O O O O Si Si O O Si O Si Si O O Si O O O O O Si Hf Hf O Hf Hf O O O Hf O Hf O O O O O O O O O O O Hf Hf O O O O O O O O O O O Hf O O O Hf O Hf Hf O Hf O O Hf O Hf Hf O O Hf O O Hf O O Hf Hf O Hf O O O Hf O Hf O O Hf O O Nb O O O O O O Nb O O Nb O O O Nb O Nb Nb O O O O Y Y", "tags": "01001000000011111010000110011010001111010101011010101011001001100001111011121212221222222221112211222112122112121211121212221112211121211112122111111111111111111111111111", "positions_angstrom": [[1.001, 0.464, 6.447], [0.546, 9.345, 10.352], [0.733, 9.462, 5.821], [10.414, 1.648, 6.106], [5.414, 7.993, 12.286], [9.079, 9.995, 8.784], [3.467, 5.588, 7.66], [7.79, 6.24, 5.459], [2.524, 7.428, 5.834], [0.857, 7.606, 7.772], [3.625, 1.691, 6.911], [9.263, 5.832, 6.042], [7.554, 1.456, 12.81], [5.686, 8.629, 10.87], [6.66, 3.483, 11.964], [6.516, 4.243, 16.526], [10.225, 8.951, 12.884], [1.061, 4.887, 8.009], [1.465, 0.384, 12.259], [0.24, 6.236, 8.402], [2.949, 3.075, 7.398], [9.174, 3.035, 8.139], [0.988, 7.881, 6.17], [9.014, 5.464, 10.805], [2.727, 4.227, 11.44], [4.939, 6.402, 5.511], [7.831, 2.153, 6.081], [0.736, 1.727, 11.647], [10.336, 6.073, 9.998], [4.55, 7.909, 7.591], [4.987, 1.857, 10.44], [6.599, 3.22, 8.139], [0.977, 0.293, 8.053], [2.572, 4.368, 8.272], [8.26, 2.681, 11.877], [0.044, 10.5, 9.329], [2.24, 6.952, 13.095], [7.22, 9.136, 10.64], [10.41, 6.859, 5.449], [8.209, 6.52, 11.66], [3.802, 6.824, 6.626], [8.057, 2.266, 10.294], [9.294, 2.764, 6.515], [7.905, 4.887, 9.696], [5.089, 1.95, 6.243], [9.449, 9.257, 14.282], [2.792, 4.266, 9.837], [7.906, 3.385, 9.116], [2.366, 5.633, 12.125], [3.947, 0.714, 8.144], [5.732, 1.574, 15.689], [9.305, 6.053, 7.666], [0.22, 1.4, 10.156], [6.349, 5.993, 7.621], [4.285, 3.994, 11.853], [5.231, 2.626, 11.879], [7.565, 9.588, 9.115], [6.233, 4.165, 5.684], [2.144, 8.274, 12.142], [6.339, 5.727, 6.014], [6.504, 0.295, 8.889], [4.994, 0.579, 9.418], [0.954, 9.339, 11.925], [2.498, 0.951, 5.999], [7.126, 8.416, 8.096], [6.422, 2.822, 6.552], [9.533, 4.225, 5.79], [9.182, 4.1, 11.712], [5.595, 7.231, 9.928], [4.816, 1.765, 13.139], [4.64, 9.737, 10.308], [5.906, 7.376, 8.326], [1.758, 3.191, 20.284], [8.867, 3.307, 20.389], [10.214, 2.853, 16.668], [8.816, 7.408, 24.001], [5.45, 8.177, 20.244], [1.812, 8.662, 22.417], [4.221, 9.477, 19.27], [1.816, 0.687, 22.612], [3.565, 10.074, 22.901], [5.315, 8.662, 22.419], [1.753, 3.214, 17.006], [0.068, 6.258, 24.425], [3.565, 3.451, 24.372], [8.815, 5.935, 22.615], [0.065, 8.698, 24.374], [5.314, 3.411, 22.416], [7.061, 3.45, 24.371], [7.065, 8.7, 24.376], [3.566, 1.011, 24.425], [3.16, 7.123, 17.706], [3.563, 9.786, 16.255], [8.969, 10.362, 18.692], [3.566, 4.823, 22.9], [0.065, 10.073, 22.903], [5.086, 4.03, 18.753], [3.832, 7.096, 20.503], [0.066, 3.45, 24.37], [7.064, 1.011, 24.43], [1.816, 3.413, 22.416], [7.055, 9.926, 20.76], [10.396, 1.962, 20.343], [3.566, 6.26, 24.428], [10.551, 4.467, 20.769], [8.814, 8.662, 22.419], [5.317, 0.686, 22.611], [10.276, 2.059, 14.695], [9.888, 1.962, 12.542], [5.314, 5.937, 22.612], [6.739, 9.071, 18.523], [7.065, 10.073, 22.905], [3.343, 1.901, 20.615], [1.817, 7.407, 23.999], [5.025, 2.817, 20.422], [8.7, 7.474, 18.465], [6.988, 0.605, 18.91], [8.814, 0.686, 22.616], [5.658, 6.581, 18.799], [5.316, 2.158, 23.999], [1.58, 1.886, 18.492], [8.815, 2.158, 24.0], [5.315, 7.408, 24.001], [7.064, 6.261, 24.425], [7.57, 10.292, 16.262], [5.303, 7.771, 14.334], [8.254, 2.423, 15.104], [0.066, 1.01, 24.426], [1.816, 2.16, 23.999], [7.328, 7.285, 20.661], [10.439, 9.678, 20.724], [8.646, 8.775, 20.217], [7.064, 4.824, 22.9], [7.128, 2.043, 20.343], [0.066, 4.823, 22.9], [8.631, 4.304, 18.566], [7.234, 4.667, 20.752], [10.463, 4.117, 14.131], [0.325, 0.356, 19.169], [1.818, 5.938, 22.609], [3.773, 5.724, 19.119], [3.561, 8.701, 24.371], [8.814, 3.412, 22.417], [7.454, 5.916, 19.189], [10.106, 10.613, 14.86], [7.902, 9.518, 13.842], [7.828, 8.563, 16.882], [1.374, 5.113, 16.225], [7.447, 2.163, 17.659], [1.712, 2.046, 15.183], [1.385, 9.468, 18.203], [3.586, 4.441, 20.787], [5.184, 1.48, 18.624], [3.122, 8.963, 17.838], [6.434, 7.75, 16.099], [1.769, 2.968, 11.806], [5.462, 2.806, 17.197], [6.118, 6.11, 13.925], [9.343, 8.163, 15.512], [5.413, 9.952, 14.217], [0.039, 5.608, 15.12], [0.853, 6.821, 13.902], [8.348, 3.611, 16.648], [6.896, 0.578, 14.39], [3.443, 7.156, 14.135], [2.192, 4.391, 18.657], [3.709, 2.886, 16.499], [8.891, 5.38, 16.068], [6.238, 5.758, 11.916], [3.702, 1.056, 14.907]]}, "run_times": ["melt and quench of 2 cells with the learned potential PET-MAD, 64 runs (170 atoms): 3,307 to 7,091 s each on 4 vCPUs (AMD EPYC, Intel Xeon).", "r²SCAN relaxation, 127 runs (170 atoms): 112 to 1,051 s each on 16 vCPUs (AMD EPYC, Intel Xeon).", "HSE06 single point, 4 runs (170 atoms): 429 to 949 s each on 16 vCPUs (AMD EPYC, Intel Xeon)."]}